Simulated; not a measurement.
{"formula": "Mg2Mn2Ta2O9", "space_group": "P-3c1", "property": "lattice thermal conductivity", "of": {"temperature_K": 300}, "method": {"name": "the phonons' Boltzmann equation with three-phonon, four-phonon and isotope scattering but none by spins, and wave-like tunnelling between branches, on forces from r²SCAN+U", "program": "The DFT code, phono3py 4.13 and FourPhonon 1.3, with our own scripts for the force constants", "known_error": "In our test of r²SCAN near 300 K on 44 crystals that are bonded in three dimensions, it lay typically 13% above single crystals' measured values and 50% above polycrystals', and one in ten was off by a factor of 2. None of those was a metal or a magnet, or held hydrogen."}, "notes": ["The crystal is taken as perfectly ordered, and any mixing of its elements on one kind of site, as in a solid solution, would usually lower the conductivity, and greatly if their masses differ widely.", "The conductivity is a mean over directions, for the perfect lattice as it is at 0 K, whether or not that survives to this temperature.", "The force constants were fitted to the forces in 48 randomly displaced supercells, with Born charges found by perturbation theory with PBEsol+U, on the crystal as relaxed in that, with a U of 3.9 eV on Mn.", "The forces are those of the antiferromagnetic state that was calculated, at 0 K. Heat that the spins carry is left out, and so is their scattering of phonons. That scattering would lower the lattice's part, above all where the spins are disordered. In our test at 300 K, MnF₂, MnO and MnTe, and NiO and Fe₂O₃ with a U, came out at 0.7 to 1.4 times their measured conductivities, but Cr₂O₃ at 3.4 times.", "The strongest bonds set the cubic forces' share, which says little of a loosely held atom.", "The carriers' medians are weighted by the heat that each mode carries, and that of the free path needn't be the product of the other two. These medians follow whichever modes still carry the heat, so more scattering can raise them.", "Branches are counted from the lowest at each wavevector.", "The phonons' mesh has 147 wavevectors, and a listed mode's share of the heat is that of all its equivalent wavevectors together. The modes nearest Γ also stand for the longer waves that the mesh misses, so their shares, and those of the lowest frequencies, depend on the mesh.", "Tunnelling between branches is in the conductivity, and is left out of the shares of the heat and of the medians.", "An element's sites are numbered in the order in which the structure lists them.", "The heat capacity and the diffusivity too are the vibrations' alone.", "Wavevectors q are in the reciprocal axes of the conventional cell.", "The values leave out spin–orbit coupling.", "The remaining notes are on the crystal's structure and ground state.", "In our tests on oxides of divalent Mn or Ni, the gap in r²SCAN with a U was mostly too narrow, by up to 1.8 eV.", "r²SCAN+U can choose the wrong magnetic order, or give one to a crystal that really has none."], "values": {"conductivity_W_per_m_K": 5.5, "conductivity_by_axis_W_per_m_K": {"a": 5.4, "b": 5.4, "c": 5.7}, "isotopically_pure_conductivity_W_per_m_K": 5.5, "conductivity_in_100_nm_grains_W_per_m_K": 3.5, "conductivity_by_axis_within_one_100_nm_grain_W_per_m_K": {"a": 3.7, "b": 3.7, "c": 3.1}, "frequency_below_which_heat_is_carried_in_100_nm_grains_cm-1": {"50%": 70, "90%": 174}, "percent_of_heat_by_the_lowest_three_branches_in_100_nm_grains": 52, "lattice_thermal_diffusivity_mm2_per_s": 1.9, "isochoric_heat_capacity_MJ_per_m3_K": 2.82, "heat_carriers": {"median_free_path_nm": 50, "median_speed_km_per_s": 3.1, "median_lifetime_ps": 12, "percent_of_heat_capacity_that_carries_half_the_heat": 0.53}, "frequency_below_which_heat_is_carried_cm-1": {"50%": 61, "90%": 120}, "percent_of_heat_by_frequency_cm-1": {"0 to 50": 44, "50 to 75": 26, "75 to 100": 15, "100 to 125": 7, "125 to 150": 1, "150 to 175": 1, "175 to 200": 1, "200 to 225": 1, "over 225": 5}, "percent_of_heat_by_branch": {"1": 16, "2": 30, "3": 11, "4": 7, "5": 18, "6": 1, "7 to 90": 18}, "modes_that_carry_the_most_heat": [{"branch": 5, "at": "q = (0, 0, 1/3)", "equivalent_wavevectors": 2, "frequency_cm-1": 48, "speed_km_per_s": 6.0, "lifetime_ps": 53, "percent_of_heat": 9.9}, {"branch": 2, "at": "q = (1/7, 0, 0)", "equivalent_wavevectors": 6, "frequency_cm-1": 35, "speed_km_per_s": 3.3, "lifetime_ps": 41, "percent_of_heat": 8.7}, {"branch": 2, "at": "q = (1/7, 0, 1/3)", "equivalent_wavevectors": 6, "frequency_cm-1": 45, "speed_km_per_s": 3.1, "lifetime_ps": 46, "percent_of_heat": 7.2}, {"branch": 2, "at": "q = (0, 1/7, 1/3)", "equivalent_wavevectors": 6, "frequency_cm-1": 43, "speed_km_per_s": 3.3, "lifetime_ps": 28, "percent_of_heat": 5.0}, {"branch": 3, "at": "q = (1/7, 0, 0)", "equivalent_wavevectors": 6, "frequency_cm-1": 67, "speed_km_per_s": 4.6, "lifetime_ps": 12, "percent_of_heat": 4.9}, {"branch": 1, "at": "q = (1/7, 0, 1/3)", "equivalent_wavevectors": 6, "frequency_cm-1": 45, "speed_km_per_s": 3.2, "lifetime_ps": 25, "percent_of_heat": 4.2}, {"branch": 5, "at": "q = (0, 1/7, 1/3)", "equivalent_wavevectors": 6, "frequency_cm-1": 79, "speed_km_per_s": 5.2, "lifetime_ps": 9.3, "percent_of_heat": 4.1}, {"branch": 5, "at": "q = (1/7, 0, 1/3)", "equivalent_wavevectors": 6, "frequency_cm-1": 75, "speed_km_per_s": 5.2, "lifetime_ps": 7.5, "percent_of_heat": 3.2}], "heat_capacity_weighted_anharmonic_linewidth_percent_of_frequency": 2.3, "cubic_forces_at_classical_thermal_displacements_percent_of_harmonic": 16, "four_phonon_percent_of_heat_carrying_phonons_scattering": 6, "tunnelling_percent_of_conductivity": 9}, "structure": {"cell": {"a": 5.226, "c": 14.313}, "sites": [["Mg", "4d", "1/3", "2/3", 0.1907], ["Mn", "4d", "1/3", "2/3", 0.4794], ["Ta", "4c", 0, 0, 0.1456], ["O", "6f", 0.288, 0, 0.25], ["O", "12g", 0.0359, 0.3442, 0.5882]], "relaxed_in": "r²SCAN+U (U = 1.7 eV on Mn)", "starting_structure": "a calculated one from the Materials Project"}, "ground_state": {"method": "r²SCAN+U", "program": "dft", "energy_above_hull_meV_per_atom": 0, "magnetic_order": "antiferromagnetic"}, "notes_on_the_results": {"notes": ["The conductivity would be 6% higher without four-phonon scattering, and unchanged in the relaxation-time approximation.", "Our own correction for the longest sound waves, which phono3py's mesh samples poorly, gives 19% of the conductivity.", "The grains' walls are taken to scatter every phonon. The conductivity in grains includes 0.50 W/(m K) of tunnelling, which was calculated again with the walls' scattering added to the modes' widths. The values by axis within one grain include tunnelling.", "Tunnelling isn't calculated again for the mean values without four-phonon scattering and with one isotope of each element, but is held at 0.50 W/(m K).", "By the fitted force constants, the lowest optical mode at Γ is 68 cm⁻¹, moving the atoms mostly perpendicular to c, with 57% of its kinetic energy on Ta, 28% on Mn and 14% on O (14% on O2); and the lowest mode of the waves that double the cell, at A, is 34 cm⁻¹, moving the atoms mostly perpendicular to c, with 56% of its kinetic energy on Ta, 21% on O (14% on O2) and 17% on Mn. Under 40 cm⁻¹ the fit can be off by tens of cm⁻¹, and can hide a weak instability. A mode can be low because its atoms are heavy, so these shares needn't show which atom is held most loosely.", "A separate calculation of its harmonic spectrum, by frozen waves, found no imaginary mode at its own wavevectors."]}, "run_times": {"this_property": ["Drawing of randomly displaced supercells: 4 s on 4 vCPUs (AMD EPYC).", "r²SCAN+U single point, 52 runs (spin-polarised): from 17 s (150 atoms, 2 k-points) to 2.1 min (150 atoms, 2×2×2 k-mesh) on 16 vCPUs (AMD EPYC), summing to 32 min.", "PBEsol+U single point (30 atoms, 36 k-points, spin-polarised): 20 s on 4 vCPUs (AMD EPYC).", "PBEsol+U single point (30 atoms, 144 k-points, spin-polarised): 19 s on 16 vCPUs (AMD EPYC).", "PBEsol+U relaxation (30 atoms, 36 k-points, spin-polarised, 4 steps): 13 s on 16 vCPUs (AMD EPYC).", "PBEsol+U single point with band energies, 2 runs (30 atoms, 144 k-points, spin-polarised): 27 s (bands at 16 k-points) and 48 s (bands at 49 k-points) on 16 vCPUs (AMD EPYC).", "PBEsol+U DFPT permittivity and Born charges with their ground state (30 atoms, 36 k-points, further k-points of its own for the field's response, spin-polarised): 48 s on 16 vCPUs (AMD EPYC).", "phono3py and FourPhonon, phonon Boltzmann transport with three-phonon scattering and randomly sampled four-phonon processes, after a fit of force constants to given forces (30 atoms, 147 three-phonon q-points): 3.7 min on 16 vCPUs (AMD EPYC).", "Together these used 10 vCPU-hours."]}}